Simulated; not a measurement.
{"formula": "Ca3BiMn4O12", "space_group": "Pm", "property": "magnetic ground state among collinear orders", "method": {"name": "r²SCAN+U (U = 1.7 eV on Mn)", "program": "dft", "known_error": "On oxides and halides with a U in our tests, it told rightly whether a magnet has a net moment or is an antiferromagnet in 158 of 184, missed measured ordered moments by 0.3 μB on average, and gave an order to 10 of 11 that really have none. Its competing phases and elements may have used one too. Put on one zero, their energies agreed within 0.13 meV per atom in nine of ten, but about one magnetic run in fifty ended in another state."}, "notes": ["The moments are spins alone, and a site's is that within a sphere whose radius is about 0.4 of its atom's shortest bond.", "A label such as Mn1 counts that element's sites, in the structure's order.", "The values with spin–orbit coupling rest on a further run, with no atom moved and the spins started along c. All the others leave it out.", "The polarisation is averaged over about 0.1 eV."], "caution": "Some of these results are doubtful; see the notes after them.", "structure": {"cell": {"a": 5.32, "b": 7.525, "c": 5.385, "beta": 89.88}, "sites": [["Ca", "1a", 0, 0, 0], ["Ca", "1a", 0.4833, 0, 0.5007], ["Ca", "1b", 0.5004, 0.5, 0.5841], ["Bi", "1b", 0.9832, 0.5, 0.0901], ["Mn", "2c", 0.4903, 0.2459, 0.0407], ["Mn", "2c", 0.9933, 0.2458, 0.5441], ["O", "1a", 0.5668, 0, 0.062], ["O", "1a", 0.9152, 0, 0.5587], ["O", "1b", 0.0653, 0.5, 0.5239], ["O", "1b", 0.4196, 0.5, 0.0255], ["O", "2c", 0.201, 0.2123, 0.252], ["O", "2c", 0.2815, 0.2104, 0.7532], ["O", "2c", 0.706, 0.2909, 0.3268], ["O", "2c", 0.78, 0.2866, 0.8288]], "relaxed_in": "r²SCAN+U (U = 1.7 eV on Mn)", "starting_structure": "a calculated one from the Materials Project"}, "values": {"magnetic_order": "ferromagnetic", "kind_of_order_is_decided_in_this_method": true, "net_moment_μB_per_formula_unit": 13.0, "magnetisation_T": 0.7, "site_moments_μB": {"Mn1": 2.89, "Mn2": 2.9, "O3": -0.04, "O4": -0.04, "O7": -0.04, "O8": -0.04}, "spin_polarisation_at_fermi_level_percent": 100, "whole_band_gap_of_the_insulating_spin_eV": 2.61, "with_spin_orbit": {"sizes_of_spin_moments_μB": {"Mn": 2.9}, "net_spin_moment_μB_per_formula_unit": 12.99}, "without_it_on_the_same_k_points": {"sizes_of_spin_moments_μB": {"Mn": 2.9}, "net_spin_moment_μB_per_formula_unit": 13.0}, "list_of_orders": [{"order": "parallel spins", "energy_meV_per_magnetic_atom": 0}, {"order": "spins opposed in none of the Mn1–Mn1 pairs at 3.70 Å, none of the Mn2–Mn2 pairs at 3.70 Å, none of the Mn1–Mn2 pairs at 3.76 Å, none at 3.79 Å and all of the Mn1–Mn1 pairs at 3.82 Å", "energy_meV_per_magnetic_atom": 17.3}, {"order": "spins opposed in all of the Mn1–Mn1 pairs at 3.70 Å, all of the Mn2–Mn2 pairs at 3.70 Å, none of the Mn1–Mn2 pairs at 3.76 Å, none at 3.79 Å and none of the Mn1–Mn1 pairs at 3.82 Å", "energy_meV_per_magnetic_atom": 18.8}, {"order": "spins opposed in all of the Mn1–Mn1 pairs at 3.70 Å, all of the Mn2–Mn2 pairs at 3.70 Å, all of the Mn1–Mn2 pairs at 3.76 Å, all at 3.79 Å and all of the Mn1–Mn1 pairs at 3.82 Å", "energy_meV_per_magnetic_atom": 148}]}, "ground_state": {"method": "r²SCAN+U", "program": "dft", "energy_above_hull_meV_per_atom": 20}, "notes_on_the_results": {"notes": ["By their coarse meshes of k-points, the list's energies can be several meV off.", "The pairs that O bridges at over 140° are Mn–O–Mn at 3.70 to 3.83 Å (154 to 157°).", "This is the lowest state found from 33 collinear starts. The list's distances and energies, per Mn, are from rougher runs with fewer k-points, on the structure relaxed from parallel spins. With the two compared states relaxed and with the full k-points, the best other state of short period (spins opposed in all of the Mn1–Mn1 pairs at 3.70 Å, all of Mn2–Mn2 at 3.70 Å, none of Mn1–Mn2 at 3.76 Å, none at 3.79 Å and all of Mn1–Mn1 at 3.82 Å) lies 20 meV per Mn higher. An order that turns over less often, as with two layers up and two down, or unevenly, as with one spin in four, lies closer to parallel spins, at +16.3 meV per Mn with the full k-points, but isn't counted as the best other state. At least one more order whose period is longer than the shortest in its direction lies closer too, and isn't counted either. The list leaves out further states, from +22 up.", "The electrons with a U may settle in several states, and this is the lowest that a search found in this cell.", "It is a half-metal, with its gap in the minority spin.", "The crystal comes out as a metal with its U, which suits insulators: a U favours moments, and an order of charges or orbitals that would open a gap can be missed."]}}